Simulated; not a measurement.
{"formula": "CoPtSn4", "space_group": "P4/mmm", "property": "plasma frequency and Fermi velocity", "method": {"name": "r²SCAN", "program": "The DFT code and BoltzTraP2 26.3.1", "known_error": "In our tests on 28 metals, its plasma frequencies missed the measured ones by 13% in the median and were mostly too high, most of all in the magnets Fe and FeSn, at 1.7 and 2.6 times the measured."}, "notes": ["BoltzTraP2 interpolated the bands from 396 irreducible k-points. The sums over the Fermi surface are at 300 K, without spin–orbit coupling. The plasma frequency is Drude's, unscreened. All electrons are taken to have one mean free path λ, which isn't calculated. Correlations that make electrons heavier are left out.", "The remaining notes are on the crystal's structure and ground state.", "r²SCAN puts the magnetic metals Cr, Fe and Co too low in energy beside many of their compounds, so one that has been made can seem unstable, most of all where that element is among its competing phases. r²SCAN puts grey tin, the reference for Sn, about 0.1 eV per atom too far below white tin, the metal (against the real difference in Mehl et al., arXiv:2010.07168). So a metal's formation energy can be about 0.1 eV too high for each Sn atom, as our fit to measured intermetallics also finds, with a wide scatter. That changes its energy above the hull only where elemental Sn is a competing phase."], "structure": {"cell": {"a": 4.438, "c": 6.372}, "sites": [["Co", "1a", 0, 0, 0], ["Pt", "1d", 0.5, 0.5, 0.5], ["Sn", "4i", 0, 0.5, 0.2375]], "relaxed_in": "r²SCAN", "starting_structure": "a calculated one from the Open Quantum Materials Database"}, "values": {"plasma_frequency_eV": 4.76, "rms_fermi_velocity_1e5_m_per_s": 8.08, "resistivity_times_mean_free_path_1e-16_ohm_m2": 18.7, "lowest_plasma_frequency_eV": 4.16, "highest_plasma_frequency_eV": 5.04, "resistivity_times_mean_free_path_along_best_axis_1e-16_ohm_m2": 17.0, "resistivity_times_mean_free_path_along_worst_axis_1e-16_ohm_m2": 23.0}, "ground_state": {"method": "r²SCAN", "program": "dft", "energy_above_hull_meV_per_atom": 22, "magnetic_order": "none"}, "notes_on_the_results": {"notes": ["The plasma frequency is 5.04 eV in the ab plane and 4.16 along c, with a root mean square of 4.76. On their own k-mesh, these sums have 0.28 states per eV and atom at the Fermi level.", "The resistivity times λ is 17.0 × 10⁻¹⁶ Ω m² in the ab plane and 23.0 along c, with a harmonic mean of 18.7.", "The remaining notes are on the crystal's structure and ground state.", "Another structure of this formula, one built by analogy with a form of CoNiSi₄, in space group R-3m, lies 8 meV per atom below the crystal."]}, "run_times": {"this_property": ["r²SCAN single point with band energies, 2 runs (6 atoms, 384 k-points): 9 s (bands at 72 k-points) and 11 s (bands at 168 k-points) on 4 vCPUs (AMD EPYC).", "r²SCAN single point with band energies, 3 runs (6 atoms, 384 k-points): from 6 s (bands at 396 k-points) to 8 s (bands at 320 k-points) on 16 vCPUs (AMD EPYC), summing to 22 s.", "BoltzTraP2, band interpolation and Boltzmann transport, 3 runs (6 atoms, 4 bands): from 8 s (72 irreducible k-points) to 10 s (396 irreducible k-points) on 4 vCPUs (AMD EPYC), summing to 27 s.", "Together these used 9.0 vCPU-minutes."]}}